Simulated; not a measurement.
{"formula": "La2RuCuZn", "space_group": "P2_1/m", "property": "electric field gradients and quadrupole couplings", "method": {"name": "r²SCAN", "program": "dft", "known_error": "In our tests on 74 crystals, 83 quadrupole couplings of various elements lay typically 10% from the measured ones, and within 25% four times in five, though small ones can be far off."}, "notes": ["The gradients are for atoms at rest. Vzz is the tensor's principal value of largest size. A coupling is the size of eQVzz/h, for the isotope's tabulated quadrupole moment Q (Stone, IAEA, INDC(NDS)-0833, 2021). A site's number counts its element's sites in the structure's order."], "caution": "Some of these results are doubtful; see the notes after them.", "values": {"sites": {"La1": {"Vzz_1e21_V_per_m2": -7.65, "asymmetry": 0.76, "isotope": "139La", "quadrupole_coupling_size_MHz": 38.1, "highest_NQR_line_MHz": 7.66}, "La2": {"Vzz_1e21_V_per_m2": -8.63, "asymmetry": 0.24, "isotope": "139La", "quadrupole_coupling_size_MHz": 43.0, "highest_NQR_line_MHz": 9.15}, "Ru": {"Vzz_1e21_V_per_m2": -13.7, "asymmetry": 0.1, "isotope": "101Ru", "quadrupole_coupling_size_MHz": 152, "highest_NQR_line_MHz": 45.6}, "Cu": {"Vzz_1e21_V_per_m2": -3.95, "asymmetry": 0.32, "Vzz_axis": "at 82° to its shortest bond (to Zn)", "isotope": "63Cu", "quadrupole_coupling_size_MHz": 21.0, "highest_NQR_line_MHz": 10.7}, "Zn": {"Vzz_1e21_V_per_m2": 4.26, "asymmetry": 0.19, "isotope": "67Zn", "quadrupole_coupling_size_MHz": 12.6, "highest_NQR_line_MHz": 3.74}}}, "structure": {"cell": {"a": 6.953, "b": 4.266, "c": 7.947, "beta": 105.58}, "sites": [["La", "2e", 0.1243, 0.25, 0.3348], ["La", "2e", 0.2839, 0.25, 0.9407], ["Ru", "2e", 0.8479, 0.25, 0.9006], ["Cu", "2e", 0.5403, 0.25, 0.6376], ["Zn", "2e", 0.6273, 0.25, 0.3511]], "relaxed_in": "r²SCAN", "starting_structure": "a calculated one from the Alexandria database"}, "ground_state": {"method": "r²SCAN", "program": "dft", "energy_above_hull_meV_per_atom": 93, "magnetic_order": "none"}, "notes_on_the_results": {"notes": ["By Löwdin's projections, Cu's d orbitals hold 9.75 electrons, and dxy + dx²−y² − (dxz + dyz)/2 − dz² is +0.01, with z along the axis of Vzz. These counts move charge from anions to cations, so they compare only between sites with like neighbours, and to about 0.03 electron. A positive imbalance makes Vzz more positive, but uneven p orbitals, which aren't counted, often outweigh it.", "At La1, La2, Ru and Zn, a coarser mesh of k-points may change the gradient by up to a quarter, or by 0.04 × 10²¹ V/m² where it is small."]}, "run_times": {"this_property": ["r²SCAN single point with electric field gradients, 2 runs (10 atoms): 14 s (800 k-points) and 29 s (1,764 k-points) on 16 vCPUs (AMD EPYC).", "r²SCAN single point (10 atoms, 420 k-points): 12 s on 16 vCPUs (AMD EPYC).", "Together these used 15 vCPU-minutes."]}}